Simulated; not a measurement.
{"formula": "Zr4PtN2", "space_group": "Cmcm", "property": "orbital make-up of the electronic states", "method": {"name": "r²SCAN, with Löwdin's projections of the states", "program": "our DFT code", "known_error": "In our tests on 61 crystals, our DFT code and VASP agreed within 0.05 eV on a centre and 1 point on a share nine times in ten, but another choice of orbitals often changes a share by 10 to 60% of itself, and typically moves a centre by 0.1 eV, or by 0.3 for an early metal's d and 0.7 for a metal's p."}, "notes": ["Our DFT code projects the states on free atoms' orbitals, made orthogonal by Löwdin's method, and our own script averages over energy, so counts and shares are approximate.", "A shell's centre is the mean energy of the middle 80% of its filled states, over all its element's atoms, and its marks are the means around their 10% and 90% points. Its count includes its share of the bonds, so a formally empty shell has one too.", "What a shell has below the lowest energy that is counted, as in the 2s bands of N, O and F, is left out, so its count can be short.", "Energies are from the Fermi level, and states are counted down to −12 eV. A shell may have gaps between its marks, so its centre is a mean and needn't be a level. Weight in a distant band can pull a mark far out, and the centre too.", "Densities of states are of both spins, and are converged to about 5%, except beside narrow peaks and in dips. Those at the Fermi level are averaged over about 0.1 eV, so beside a steep edge they take in its tail.", "The rest of the states lies in shells that aren't named, such as most elements' outer s, or in no orbital, as between the atoms. Most metals' empty p shells aren't projected on, so their neighbours' counts and shares take in part of that weight.", "These states are calculated without spin–orbit coupling, which would split Pt 5d."], "values": {"filled_shells": {"Zr 4d": {"electrons_per_atom": 2.8, "centre_eV": -2.79, "lower_mark_eV": -5.6, "upper_mark_eV": -0.5}, "Pt 5d": {"electrons_per_atom": 8.8, "centre_eV": -4.18, "lower_mark_eV": -5.1, "upper_mark_eV": -2.9}, "N 2p": {"electrons_per_atom": 4.1, "centre_eV": -4.82, "lower_mark_eV": -6.0, "upper_mark_eV": -3.5}}, "states_at_the_fermi_level_per_eV_per_atom": 0.48, "mean_states_per_eV_per_atom_in_ranges_from_the_fermi_level": {"−1.5 to 0 eV": 0.58, "−0.3 to 0 eV": 0.42, "0 to 0.3 eV": 0.55, "0 to 1.5 eV": 0.45}, "shares_at_the_fermi_level_percent": {"Zr 4d": 74, "Pt 5d": 11, "N 2p": 5, "the rest": 10}, "states_at_the_fermi_level_per_eV_per_atom_of_its_element": {"Zr 4d": 0.62, "Pt 5d": 0.36, "N 2p": 0.092}}, "structure": {"cell": {"a": 3.352, "b": 11.141, "c": 11.814}, "sites": [["Zr", "4a", 0, 0, 0], ["Zr", "4c", 0, 0.4236, 0.25], ["Zr", "8f", 0, 0.2645, 0.6063], ["Pt", "4c", 0, 0.1113, 0.25], ["N", "8f", 0, 0.3667, 0.0603]], "relaxed_in": "r²SCAN", "starting_structure": "a calculated one from the Alexandria database"}, "ground_state": {"method": "r²SCAN", "program": "our DFT code", "energy_above_hull_meV_per_atom": 28, "magnetic_order": "none"}, "notes_on_the_results": {"notes": ["Within 1.5 eV of the Fermi level the density of states, per eV and atom and averaged over about 0.1 eV, is highest (0.90) at −1.25 eV. It stays above half of that from −1.78 to −0.33 eV, which reaches beyond those 1.5 eV. Within 1.5 eV of the Fermi level it is lowest (0.36) at +0.45 eV."]}, "run_times": {"this_property": ["Our DFT code, r²SCAN single point with density of states (14 atoms, 363 k-points, 2,400-point k-mesh for the density of states): 53 s on 16 vCPUs (AMD EPYC)."]}}